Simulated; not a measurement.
{"property": "capture of carriers at a defect's level", "host": "zinc-blende ZnSe", "formula": "ZnSe", "space_group": "F-43m", "defect": "Se on a site of Zn", "symbol": "Se_Zn", "level": "(0/-1)", "series": ["Capture at the levels of Se_Zn in zinc-blende ZnSe", "Capture at the (0/-1) level of Se_Zn in zinc-blende ZnSe, alone and with a neighbouring defect", "Capture at the (0/-1) level of defects on a site of Zn in zinc-blende ZnSe", "Capture at the (0/-1) level of Se on a cation's site, in several hosts"], "method": "Every value is calculated by DFT, and not measured, in our plane-wave PAW DFT code. Each is under its method's name: the screened hybrid HSE06; DD-r²SCAN, which is r²SCAN with a share of 1/ε∞ = 0.156 of unscreened exact exchange; the middle-range hybrid HISS; or plain r²SCAN, whose gap is too narrow. The cell has 216 sites, on r²SCAN's lattice, with one mean-value k-point and smooth cutoffs centred on 300 eV (HSE06 and HISS) and 360 eV (DD-r²SCAN and r²SCAN). The defect's runs and the band edges take large frozen cores for Se. Each charge's start came from a search of many sites, shapes and spins in r²SCAN and HSE06. HSE06 relaxed those starts. To find two states that a downhill path joins, one charge's structure is then given the other charge and relaxed. Each method relaxed both states at those spins, and followed each along the line through the minima, with closed shells kept unpolarised. Lower electronic states were searched for at both minima's structures, and not at the other points. The points take a looser SCF tolerance than the default, which moved a test's energy by under 0.2 meV. Where the carrier leaves its orbital on the defect, the difference of the two curves is extended as a straight line. Levels have Kumagai and Oba's correction (Phys. Rev. B 89, 195205), and count from that method's own band edges. The ions beyond the cell are added, as a second vibration that a point charge displaces, to the relaxation energies, Huang–Rhys factors, light, barriers and cross-sections. Cross-sections follow Alkauskas, Yan and Van de Walle (Phys. Rev. B 90, 075202), on each method's anharmonic curves. All take HSE06's electron–phonon coupling with the bands within 26 meV of the edge, uncorrected for the cell's charge, and a point charge's Sommerfeld factor at HSE06's harmonic mean mass. That analysis is by our own code. There is no spin–orbit coupling, dispersion term, vibrational entropy or narrowing of the gap by vibrations.", "lab_check": {"result": "This kind missed most of the marks that were set before it was compared with measurements. Only its levels passed. The figures are HSE06's, mostly for Si, Ge and GaN, and no gate oxide or silicon nitride was checked.", "levels": "Passed in HSE06 and DD-r²SCAN, and missed in the other two. 55 of 57 were found, and missed by 0.13 eV on average (10% of the gap), and by up to 0.67. DD-r²SCAN's missed by 0.13, HISS's by 0.18 and r²SCAN's by 0.28. Differences within a host missed by 0.14 eV, which is 90% of their mean size, though those over 0.2 eV had the right sign in 93% of pairs. The only three in oxides (Ga₂O₃ and ZnO) were all about 0.4 eV too shallow (34 to 71% of their depth). HSE06's gaps of GaN and AlN are 8% too narrow, and the other hybrids' 5 to 16% too wide. Oxides' gaps may be further off.", "relaxation_energies": "Missed. 20 were too large by 0.17 eV on average (53% of the measured mean), as an offset and not a factor, and the other hybrids' were larger still. In GaN about 0.07 eV of that comes from how the measured ones are defined. Changes within a host were good to 28%, and those over 0.1 eV had the right sign in 96% of pairs. Ten phonon energies were 37% too low, largely as they leave out the ions beyond the cell.", "light": "Missed. All 16 energies were too low, by 0.45 eV on average (17%; DD-r²SCAN's missed by 12% and HISS's by 11%) and by up to 1.3 in ZnO, though changes over 0.2 eV within a host all had the right sign. Ten widths in GaN were within 11% on average, but their order was unreliable.", "cross_sections": "Missed badly. 30 of 44 got a value. The 16 that release under three times their relaxation energy were off by a median factor of 10, and by up to 10⁵. The other 14 were off by a median factor of about 6,000, and by up to 10¹⁰ or more, nearly all too low, as were all 7 at attractive centres.", "barriers": "Missed. The cross-sections' own had a value for only 11, which missed by 0.02 eV on average, or as much as their size. Of the 16 classical barriers on the curves, 8 were under 0.1 eV, and the rest were 0.12 to 2.3 eV. So a high barrier or a small cross-section here doesn't show that the real capture is slow."}, "known_error": "A random sample, of 69 levels of 25 defects, was repeated in HSE06 in a cell about twice as large, at one k-point. In gaps over 2 eV the levels moved by 0.3% of the gap on average, the relaxation energies by 1.5% of their mean and the barriers by 5% of theirs. In narrower gaps those were 1.3%, 7% and 27%, the last mostly in a few cases. Cross-sections typically moved under twofold, but at worst by over 10⁵ (in Ge). By the later, fuller set of those repeats, about one in nine distances between the minima, and one in seven Huang–Rhys factors, moved by 10% or more. Searching 26 crossings in all coordinates changed their barriers by about 20% of their mean, and lowered 5 by over 0.1 eV. In a small cell, VASP's HSE06 repeated 172 sums of the two relaxation energies to 0.3% of their mean in the wider gaps, and to 0.5% in the narrower. In one more it ended in another electronic state, and was 55% higher. A barrier that rests on an extended curve is rough. Searching 47 defects again, with three times the random moves, found a state that was over 0.1 eV lower at 5 of their 154 stable charges (3%), all in oxides.", "definitions": "Q is the mass-weighted distance along the straight line from the higher charge's minimum (x = 0) to the lower's (x = 1). A charge's relaxation energy is its energy at the other's structure above its own minimum. Its phonon energy is from the cell's curvature along Q about that minimum, and its Huang–Rhys factor counts the phonons in its relaxation. A barrier on the curves is the least classical energy at which the two states meet, with the carrier at its band's edge. Tunnelling or a crossing off the line can make a real activation energy far lower, and a repulsive centre's field adds to it. Marcus's is (released − λ)²/4λ, for the mean relaxation energy λ, where the two are within twofold. A capture is inverted if it releases more than the final charge's relaxation energy. Light's energies are vertical ones, between the level and that band's edge. They're given where they lie in the gap and both charges keep the carrier on the defect, and don't show that it glows. A width is at half height, for a Gaussian. It takes one vibration along the line for all those in the cell, and so is narrower than they would give wherever soft and stiff ones both take part. A cross-section is for direct capture by many phonons alone, into one final structure, and is the coefficient over √(3kT/m), with the density-of-states mass. It leaves out capture through excited or hydrogen-like states, other vibrations, Auger capture and light, so a real one can be far larger. The carrier is taken to be in its band, though many oxides trap holes by themselves. A host's atom between the sites, with an empty site beside it, has sometimes just swung aside by about 1 Å, with its bonds whole. A small v is a vacancy.", "notes_with_values_in_HSE06_unless_they_name_another_method": ["Some of these results are doubtful; see the notes after them."], "band_gap_eV": {"HSE06": 2.42, "DD-r²SCAN": 2.81, "HISS": 2.86, "r²SCAN": 1.87}, "level_above_valence_band_eV": {"HSE06": 1.89, "DD-r²SCAN": 1.97, "HISS": 2.05, "r²SCAN": 1.5}, "distance_between_the_minima_u½Å": {"HSE06": 8.24, "DD-r²SCAN": 8.12, "HISS": 7.87, "r²SCAN": 8.22}, "longest_move_of_an_atom_Å": {"HSE06": 0.69, "DD-r²SCAN": 0.69, "HISS": 0.68, "r²SCAN": 0.7}, "part_of_each_relaxation_energy_from_ions_beyond_the_cell_eV": 0.06, "states": [{"charge": 0, "net_spin_μB": 0, "structure_in_HSE06": "One Se lies 0.86 Å from a 4-fold site of Zn, with 3 Se at 2.53 to 2.55 Å.", "relaxation_energy_eV": {"HSE06": 1.01, "DD-r²SCAN": 1.02, "HISS": 1.09, "r²SCAN": 0.91}, "phonon_energy_meV": {"HSE06": 12, "DD-r²SCAN": 12, "HISS": 13, "r²SCAN": 11}, "Huang_Rhys_factor": {"HSE06": 84.0, "DD-r²SCAN": 83.0, "HISS": 83.0, "r²SCAN": 78.0}}, {"charge": -1, "net_spin_μB": 1, "structure_in_HSE06": "One Se lies between the sites, with 3 Se at 2.53 to 2.99 Å. A 4-fold site of Zn is empty, 1.10 Å from the Se.", "relaxation_is_a_rough_one_from_an_extended_curve_in": "HSE06 and r²SCAN", "relaxation_energy_eV": {"HSE06": 1.05, "DD-r²SCAN": 1.09, "HISS": 1.14, "r²SCAN": 0.97}, "phonon_energy_meV": {"HSE06": 10, "DD-r²SCAN": 10, "HISS": 11, "r²SCAN": 10}, "Huang_Rhys_factor": {"HSE06": 100.0, "DD-r²SCAN": 100.0, "HISS": 100.0, "r²SCAN": 95.0}}], "electron_capture": {"reaction": "Se_Zn(0) + e⁻ → Se_Zn(-1)", "centre": "neutral", "energy_released_eV": {"HSE06": 0.53, "DD-r²SCAN": 0.84, "HISS": 0.81, "r²SCAN": 0.37}, "barrier_on_the_curves_eV": {"HSE06": 0.07, "DD-r²SCAN": 0.01, "HISS": 0.02}, "Marcus's_barrier_eV": {"HSE06": 0.06, "DD-r²SCAN": 0.01, "HISS": 0.02, "r²SCAN": 0.09}, "absorbed_light_that_frees_the_carrier_eV": {"HSE06": 1.54, "DD-r²SCAN": 1.86, "HISS": 1.9, "r²SCAN": 1.28}, "direct_multiphonon_cross_section_at_300_K_cm²": {"HSE06": 5.1e-16, "DD-r²SCAN": 4.5e-15, "HISS": 2.8e-15, "r²SCAN": 1.3e-16}, "its_range_among_the_hybrids_in_decades": 0.9, "in_HSE06": {"coupling_eV_per_u½Å": 0.008, "coupling_taken_at": "Se_Zn(-1)", "Sommerfeld_factor_at_300_K": 1.0, "coefficient_at_300_K_cm³_per_s": 1.6e-08, "cross_section_cm²": {"150 K": 9.7e-17, "450 K": 7.8e-16}, "its_activation_energy_near_300_K_eV": 0.04}}, "hole_capture": {"reaction": "Se_Zn(-1) + h⁺ → Se_Zn(0)", "centre": "attractive", "energy_released_eV": {"HSE06": 1.89, "DD-r²SCAN": 1.97, "HISS": 2.05, "r²SCAN": 1.5}, "barrier_rests_on_an_extended_curve_in": "HSE06, DD-r²SCAN, HISS and r²SCAN", "barrier_on_the_curves_eV": {"HSE06": "0.2 to 0.4, by where the extension begins", "DD-r²SCAN": "0.2 to 0.4, by where the extension begins", "HISS": "0.2 to 0.3, by where the extension begins"}, "Marcus's_barrier_eV": {"HSE06": 0.18, "DD-r²SCAN": 0.2, "HISS": 0.19, "r²SCAN": 0.09}, "emitted_light_eV": {"HSE06": 0.88, "DD-r²SCAN": 0.95, "HISS": 0.96, "r²SCAN": 0.6}, "its_width_at_0_K_eV": {"HSE06": 0.24, "DD-r²SCAN": 0.24, "HISS": 0.26, "r²SCAN": 0.21}, "doubts_on_the_cross_section": "An attractive centre often captures much faster through its hydrogen-like states.", "direct_multiphonon_cross_section_at_300_K_cm²": {"r²SCAN": 2e-16}, "in_HSE06": {"coupling_eV_per_u½Å": 0.014, "coupling_taken_at": "Se_Zn(-1)", "Sommerfeld_factor_at_300_K": 9.2}}, "agreement_between_methods": {"the_level_lies": {"in the gap's upper half": "HSE06, DD-r²SCAN, HISS and r²SCAN"}, "the_electron's_capture_is": {"not inverted": "HSE06, DD-r²SCAN, HISS and r²SCAN"}, "the_hole's_capture_is": {"inverted": "HSE06, DD-r²SCAN, HISS and r²SCAN"}, "range_of_λ_among_the_hybrids_as_percent_of_its_mean": 8}, "atoms_in_HSE06": {"orbital_that_takes_the_carrier": "By Löwdin's projections at x = 0.5 and one k-point, which can make like atoms differ, it has 46% on Se1 (mostly p), 24% on Se2 (mostly p), 8% on Se4 (mostly p) and 7% on Se3 (mostly p), and 1% on the half of the atoms that is furthest from the defect.", "bonds_and_near_distances_that_change_most_Å_from_0_to_-1": ["Se2–Se1 2.534 → 2.989", "Zn3–Se2 2.485 → 2.408", "Zn2–Se2 2.485 → 2.409", "Zn1–Se2 2.460 → 2.404", "Zn5–Se4 2.478 → 2.424", "Zn4–Se3 2.478 → 2.424"], "columns": "atom | place at x = 0, in Å from the defect's middle | move to x = 1, in Å | moments at x = 0 and 1, in μB | Bader charges likewise", "nearest_atoms": ["Se1 | 0.00 0.00 0.00 | 0.29 0.29 -0.56 | 0.00 0.56 | 0.16 -0.04", "Se2 | -1.07 -1.07 2.03 | 0.19 0.19 -0.10 | 0.00 0.16 | -0.64 -0.75", "Se3 | 2.04 -1.09 -1.07 | 0.17 -0.17 -0.05 | 0.00 0.05 | -0.65 -0.71", "Se4 | -1.09 2.04 -1.07 | -0.17 0.17 -0.05 | 0.00 0.05 | -0.65 -0.71", "Zn1 | -2.42 -2.42 0.47 | 0.14 0.14 0.08 | 0.00 0.00 | 0.86 0.85", "Zn2 | -2.36 0.56 3.39 | 0.07 -0.09 -0.06 | 0.00 0.02 | 0.85 0.85", "Zn3 | 0.56 -2.36 3.39 | -0.09 0.07 -0.06 | 0.00 0.02 | 0.85 0.85", "Zn4 | 3.40 -2.36 0.56 | 0.04 -0.07 0.05 | 0.00 0.01 | 0.85 0.85", "Zn5 | -2.36 3.40 0.56 | -0.07 0.04 0.04 | 0.00 0.01 | 0.85 0.85"]}, "curves_in_HSE06": {"columns": "x | Q in u½Å | the cell's energy in eV above its own minimum, of Se_Zn(0) | of Se_Zn(-1). Brackets mark a point that the curve leaves out, as one charge's electrons are changing their state there or before it, and a dash one that wasn't obtained.", "points": ["-1.29 | -10.66 | 2.687 | –", "-1.02 | -8.44 | 1.469 | –", "-0.71 | -5.88 | 0.636 | –", "-0.36 | -2.97 | 0.150 | (0.793)", "0.00 | 0.00 | 0.000 | (0.976)", "0.17 | 1.37 | 0.030 | 0.682", "0.33 | 2.75 | 0.118 | 0.429", "0.50 | 4.12 | 0.260 | 0.235", "0.67 | 5.49 | 0.452 | 0.101", "0.83 | 6.87 | 0.687 | 0.024", "1.00 | 8.24 | 0.951 | 0.000", "1.40 | 11.51 | (1.584) | 0.111", "1.83 | 15.08 | (2.139) | 0.476", "2.26 | 18.65 | – | 1.164", "2.70 | 22.21 | – | 2.294"]}, "host_crystal": {"primitive_cell_Å": ["2.8333 -2.8333 0.0000", "-2.8333 0.0000 -2.8333", "2.8333 2.8333 0.0000"], "supercell_matrix": [[-3, 0, 3], [-3, 0, -3], [-3, -6, -3]], "nearest_image_Å": 17, "means_over_directions_in_r²SCAN": {"optical_permittivity": 6.41, "static_permittivity": 9.46, "mean_longitudinal_optical_phonon_meV": 31}, "masses_of_one_band_and_valley_in_HSE06": {"electron": {"density_of_states": 0.13, "harmonic_mean": 0.13}, "hole": {"density_of_states": 0.92, "harmonic_mean": 0.28}}}, "notes_on_the_results": {"notes_with_values_in_HSE06_unless_they_name_another_method": ["At the other charge's structure Se_Zn(0) has a lower electronic state than the one whose values are given: by 0.08 eV in DD-r²SCAN (net spin 0 μB), 0.05 eV in HISS (net spin 0 μB) and 0.06 eV in r²SCAN (net spin 0 μB).", "In HSE06 the range of the hole's barrier includes an extension from a point at which two orbitals seem to mix, which tends to be too high.", "In HSE06, DD-r²SCAN, HISS and r²SCAN an atom moves by over 0.6 Å, so one straight vibration describes the change only roughly."]}, "run_times": ["HSE06 relaxation and search for lower electronic states in our DFT code, 3 runs (216 atoms): 25 to 36 s each on one H100.", "HSE06 in our DFT code: both charges' relaxations, the points of both curves, and the searches for lower electronic states (216 atoms): 321 s on one H100.", "HSE06 relaxation of the perfect supercell, and band edges in the primitive cell, in our DFT code (216 atoms): 13 s on one H100.", "HSE06 electron–phonon couplings with the band edges in our DFT code (216 atoms): 192 s on one H100.", "DD-r²SCAN in our DFT code: both charges' relaxations, the points of both curves, and the searches for lower electronic states (216 atoms): 546 s on one H100.", "DD-r²SCAN relaxation of the perfect supercell, and band edges in the primitive cell, in our DFT code (216 atoms): 15 s on one H100.", "HISS in our DFT code: both charges' relaxations, the points of both curves, and the searches for lower electronic states (216 atoms): 349 s on one H100.", "HISS relaxation of the perfect supercell, and band edges in the primitive cell, in our DFT code (216 atoms): 26 s on one H100.", "r²SCAN in our DFT code: both charges' relaxations, the points of both curves, and the searches for lower electronic states (216 atoms): 2,842 s on 32 vCPUs (AMD EPYC 9755).", "r²SCAN relaxation of the perfect supercell, and band edges in the primitive cell, in our DFT code (216 atoms): 143 s on 32 vCPUs (Intel Xeon)."]}